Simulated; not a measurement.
{"formula": "CsUBS4", "space_group": "P2_1/m", "property": "orbital make-up of the electronic states", "method": {"name": "r²SCAN, with Löwdin's projections of the states", "program": "our DFT code", "known_error": "In our tests on 61 crystals, our DFT code and VASP agreed within 0.05 eV on a centre and 1 point on a share nine times in ten, but another choice of orbitals often changes a share by 10 to 60% of itself, and typically moves a centre by 0.1 eV, or by 0.3 for an early metal's d and 0.7 for a metal's p."}, "notes": ["Our DFT code projects the states on free atoms' orbitals, made orthogonal by Löwdin's method, and our own script averages over energy, so counts and shares are approximate.", "A shell's centre is the mean energy of the middle 80% of its filled states, over all its element's atoms, and its marks are the means around their 10% and 90% points. Its count includes its share of the bonds, so a formally empty shell has one too.", "Energies are from the valence-band top, and states are counted down to −12 eV, or −17 for Cs 5p, U 6d, B 2p and S 3p. A shell may have gaps between its marks, so its centre is a mean and needn't be a level. Weight in a distant band can pull a mark far out, and the centre too.", "In reality the 5f states of U are much changed by spin–orbit coupling and by correlation, which are left out, so their figures are only a rough guide.", "The shares of the highest filled and the lowest empty state are means over any states that are degenerate with them. Those within 0.3 eV can differ, since a flatter band nearby can outweigh that state.", "The rest of the states lies in shells that aren't named, such as most elements' outer s, or in no orbital, as between the atoms. Most metals' empty p shells aren't projected on, so their neighbours' counts and shares take in part of that weight.", "The empty d shell of Cs isn't projected on, so the other atoms' shares take in part of that weight.", "The d shell of U is wide enough to take in part of the neighbours' states, so its weight in the filled states can be too high.", "These states are calculated without spin–orbit coupling, which would split Cs 5p.", "The remaining notes are on the crystal's structure and ground state.", "A partly filled 5f shell has several states in r²SCAN, and a calculation can end in one that is up to 0.1 eV per atom above the lowest, with another gap and another ranking of the magnetic orders.", "The ground state's moments on uranium are the spins alone, without the orbital moments that spin–orbit coupling brings. The real moments on uranium, and their order, may be quite different, or they may vanish.", "r²SCAN puts the filled 5f levels of uranium too high and the empty ones too low, so the real gap may be much wider than r²SCAN's.", "With spin–orbit coupling a gap in r²SCAN is usually too narrow, so it needn't be nearer the real one than the gap without.", "r²SCAN can choose the wrong magnetic order, or give one to a crystal that really has none."], "caution": "The crystal's structure or ground state is in some doubt; see the notes after the results.", "values": {"filled_shells": {"Cs 5p": {"electrons_per_atom": 6.0, "centre_eV": -8.46, "lower_mark_eV": -8.6, "upper_mark_eV": -8.1}, "U 6d": {"electrons_per_atom": 2.2, "centre_eV": null, "lower_mark_eV": null, "upper_mark_eV": -1.8}, "U 5f": {"electrons_per_atom": 2.9, "centre_eV": -0.66, "lower_mark_eV": -2.5, "upper_mark_eV": 0.0}, "B 2p": {"electrons_per_atom": 2.3, "centre_eV": null, "lower_mark_eV": null, "upper_mark_eV": -3.3}, "S 3p": {"electrons_per_atom": 4.5, "centre_eV": -2.81, "lower_mark_eV": -5.6, "upper_mark_eV": -1.2}}, "shares_within_0.3_eV_of_the_valence_band_top_percent": {"U 5f": 88, "S 3p": 10, "U 6d": 1, "the rest": 1}, "shares_within_0.3_eV_of_the_conduction_band_bottom_percent": {"U 5f": 86, "S 3p": 8, "U 6d": 3, "B 2p": 1, "the rest": 3}, "shares_of_the_highest_filled_state_percent": {"U 5f": 85, "S 3p": 12, "U 6d": 2, "the rest": 1}, "shares_of_the_lowest_empty_state_percent": {"U 5f": 94, "U 6d": 3, "B 2p": 1, "S 3p": 1, "the rest": 2}, "other_spins_edge_below_the_valence_band_top_eV": 0.62, "other_spins_edge_above_the_conduction_band_bottom_eV": 0.85, "top_and_bottom_have_opposite_spins": false}, "structure": {"cell": {"a": 6.015, "b": 6.441, "c": 9.285, "beta": 106.47}, "sites": [["Cs", "2e", 0.2233, 0.25, 0.4366], ["U", "2e", 0.6924, 0.25, 0.9521], ["B", "2e", 0.142, 0.25, 0.8361], ["S", "2e", 0.1588, 0.25, 0.0499], ["S", "2e", 0.8299, 0.25, 0.7044], ["S", "4f", 0.311, 0.0079, 0.8003]], "relaxed_in": "r²SCAN", "starting_structure": "a calculated one from the Alexandria database"}, "ground_state": {"method": "r²SCAN", "program": "our DFT code", "energy_above_hull_meV_per_atom": 0, "magnetic_order": "ferromagnetic", "kind_of_order_is_decided_in_this_method": false}, "notes_on_the_results": {"notes": ["Part of U 6d lies far down, among the s bands, which pull its lower mark down to −13.0 eV, and can pull its centre too, which comes out at −4.81 eV, so neither is given as a value.", "Part of B 2p lies far down, among the s bands, which pull its lower mark down to −12.8 eV, and can pull its centre too, which comes out at −7.15 eV, so neither is given as a value.", "The highest energy at which Cs 5p holds most of the states is −8.24 eV, and the next band begins 1.00 eV above that.", "The remaining notes are on the crystal's structure and ground state.", "The magnetic order is undecided, since the lowest states are too close to rank with confidence."]}, "run_times": {"this_property": ["Our DFT code, r²SCAN single point with density of states (14 atoms, 100 k-points, 630-point k-mesh for the density of states, spin-polarised): 42 s on 16 vCPUs (AMD EPYC)."]}}